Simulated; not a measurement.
{"formula": "Ba3NbF10", "space_group": "Cmcm", "property": "lattice thermal conductivity", "of": {"temperature_K": 300}, "method": {"name": "the phonons' Boltzmann equation with three-phonon, four-phonon and isotope scattering but none by spins, and wave-like tunnelling between branches, on forces from r²SCAN", "program": "The DFT code, phono3py 4.13 and FourPhonon 1.3, with our own scripts for the force constants", "known_error": "In our test of r²SCAN near 300 K on 7 crystals with such strongly damped phonons, it was typically a factor of 1.4 from the measured value, and mostly too low. None of those was a metal or a magnet, or held hydrogen."}, "notes": ["The crystal is taken as perfectly ordered, and any mixing of its elements on one kind of site, as in a solid solution, would usually lower the conductivity, and greatly if their masses differ widely.", "The conductivity is a mean over directions, for the perfect lattice as it is at 0 K, whether or not that survives to this temperature.", "The force constants were fitted to the forces in 48 randomly displaced supercells, with Born charges found by perturbation theory with PBEsol+U, on the crystal as relaxed in that, with a U of 3.5 eV on Nb.", "The forces are those of the ferromagnetic state that was calculated, at 0 K. Heat that the spins carry is left out, and so is their scattering of phonons. That scattering would lower the lattice's part, above all where the spins are disordered. In our test at 300 K, MnF₂, MnO and MnTe, and NiO and Fe₂O₃ with a U, came out at 0.7 to 1.4 times their measured conductivities, but Cr₂O₃ at 3.4 times.", "The strongest bonds set the cubic forces' share, which says little of a loosely held atom.", "The carriers' medians are weighted by the heat that each mode carries, and that of the free path needn't be the product of the other two. These medians follow whichever modes still carry the heat, so more scattering can raise them.", "Branches are counted from the lowest at each wavevector.", "The phonons' mesh has 210 wavevectors, and a listed mode's share of the heat is that of all its equivalent wavevectors together. The modes nearest Γ also stand for the longer waves that the mesh misses, so their shares, and those of the lowest frequencies, depend on the mesh. The four-phonon rates are sampled at random, so the lifetime and share of a mode that is scattered mostly that way can be far off.", "Tunnelling between branches is in the conductivity, and is left out of the shares of the heat and of the medians.", "An element's sites are numbered in the order in which the structure lists them.", "The heat capacity and the diffusivity too are the vibrations' alone.", "Wavevectors q are in the reciprocal axes of the conventional cell.", "The remaining notes are on the crystal's structure and ground state.", "r²SCAN can choose the wrong magnetic order, or give one to a crystal that really has none."], "caution": "Some of these results are doubtful; see the notes after them.", "structure": {"cell": {"a": 10.992, "b": 13.168, "c": 6.066}, "sites": [["Ba", "4c", 0, 0.1127, 0.25], ["Ba", "8g", 0.2135, 0.3877, 0.25], ["Nb", "4c", 0, 0.6804, 0.25], ["F", "8e", 0.1387, 0, 0], ["F", "8f", 0, 0.3953, 0.0387], ["F", "8g", 0.1618, 0.5979, 0.25], ["F", "16h", 0.1172, 0.234, 0.5397]], "relaxed_in": "r²SCAN", "starting_structure": "a guess, made by putting other elements into another crystal's structure, and relaxing or resizing it with learned potentials"}, "values": {"conductivity_W_per_m_K": 1.3, "conductivity_by_axis_W_per_m_K": {"a": 1.2, "b": 1.1, "c": 1.7}, "isotopically_pure_conductivity_W_per_m_K": 1.3, "conductivity_in_100_nm_grains_W_per_m_K": 1.2, "conductivity_by_axis_within_one_100_nm_grain_W_per_m_K": {"a": 1.0, "b": 0.91, "c": 1.5}, "frequency_below_which_heat_is_carried_in_100_nm_grains_cm-1": {"50%": 51, "90%": 351}, "percent_of_heat_by_the_lowest_three_branches_in_100_nm_grains": 51, "lattice_thermal_diffusivity_mm2_per_s": 0.57, "isochoric_heat_capacity_MJ_per_m3_K": 2.33, "heat_carriers": {"median_free_path_nm": 8.9, "median_speed_km_per_s": 2.1, "median_lifetime_ps": 4.1, "percent_of_heat_capacity_that_carries_half_the_heat": 0.76}, "frequency_below_which_heat_is_carried_cm-1": {"50%": 44, "90%": 321}, "percent_of_heat_by_frequency_cm-1": {"0 to 50": 56, "50 to 100": 20, "100 to 150": 6, "150 to 200": 2, "200 to 250": 3, "250 to 300": 2, "300 to 350": 3, "350 to 400": 2, "400 to 450": 2, "over 450": 4}, "percent_of_heat_by_branch": {"1": 21, "2": 18, "3": 19, "4": 3, "5": 2, "6": 2, "7 to 84": 36}, "modes_that_carry_the_most_heat": [{"branch": 3, "at": "q = (0, 1/3, 0)", "equivalent_wavevectors": 2, "frequency_cm-1": 35, "speed_km_per_s": 4.1, "lifetime_ps": 13, "percent_of_heat": 4.4}, {"branch": 3, "at": "q = (0, 0, 1/7)", "equivalent_wavevectors": 2, "frequency_cm-1": 35, "speed_km_per_s": 4.3, "lifetime_ps": 12, "percent_of_heat": 4.3}, {"branch": 3, "at": "q = (1/5, 0, 0)", "equivalent_wavevectors": 2, "frequency_cm-1": 26, "speed_km_per_s": 4.2, "lifetime_ps": 16, "percent_of_heat": 3.8}, {"branch": 1, "at": "q = (1/5, 1/3, 0)", "equivalent_wavevectors": 4, "frequency_cm-1": 22, "speed_km_per_s": 2.1, "lifetime_ps": 21, "percent_of_heat": 3.0}, {"branch": 3, "at": "q = (1/5, 1/3, 0)", "equivalent_wavevectors": 4, "frequency_cm-1": 44, "speed_km_per_s": 3.8, "lifetime_ps": 5.4, "percent_of_heat": 2.5}, {"branch": 2, "at": "q = (0, 0, 1/7)", "equivalent_wavevectors": 2, "frequency_cm-1": 19, "speed_km_per_s": 2.4, "lifetime_ps": 21, "percent_of_heat": 2.3}, {"branch": 2, "at": "q = (1/5, 0, 1/7)", "equivalent_wavevectors": 4, "frequency_cm-1": 24, "speed_km_per_s": 2.3, "lifetime_ps": 13, "percent_of_heat": 2.2}, {"branch": 2, "at": "q = (1/5, 1/3, 1/7)", "equivalent_wavevectors": 8, "frequency_cm-1": 29, "speed_km_per_s": 2.0, "lifetime_ps": 9.1, "percent_of_heat": 2.1}], "heat_capacity_weighted_anharmonic_linewidth_percent_of_frequency": 4.0, "cubic_forces_at_classical_thermal_displacements_percent_of_harmonic": 18, "four_phonon_percent_of_heat_carrying_phonons_scattering": 16, "tunnelling_percent_of_conductivity": 28}, "ground_state": {"method": "r²SCAN", "program": "dft", "energy_above_hull_meV_per_atom": 0, "magnetic_order": "ferromagnetic", "kind_of_order_is_decided_in_this_method": false}, "notes_on_the_results": {"notes": ["Those differ slightly, which adds to the error of any difference between the runs, and can by itself fail a check.", "The conductivity would be 17% higher without four-phonon scattering, and 1% lower in the relaxation-time approximation.", "Our own correction for the longest sound waves, which phono3py's mesh samples poorly, gives 11% of the conductivity.", "The grains' walls are taken to scatter every phonon. The conductivity in grains includes 0.37 W/(m K) of tunnelling, which was calculated again with the walls' scattering added to the modes' widths. The values by axis within one grain include tunnelling.", "Tunnelling isn't calculated again for the mean values without four-phonon scattering and with one isotope of each element, but is held at 0.37 W/(m K).", "By the fitted force constants, the lowest optical mode at Γ is 54 cm⁻¹, moving the atoms mostly along c, with 80% of its kinetic energy on Ba (80% on Ba2) and 20% on F; and the lowest mode of the waves that double the cell, at q = (1/2, 1/2, 0), is 38 cm⁻¹, with 59% of its kinetic energy on Ba (48% on Ba2 and 11% on Ba1), 26% on F and 15% on Nb. Under 40 cm⁻¹ the fit can be off by tens of cm⁻¹, and can hide a weak instability. A mode can be low because its atoms are heavy, so these shares needn't show which atom is held most loosely.", "At 300 K its phonons are strongly damped. Heat then also shifts their frequencies, which is left out, and can change the value by a third or more.", "A separate calculation of its harmonic spectrum, by frozen waves, found no imaginary mode at its own wavevectors.", "The remaining notes are on the crystal's structure and ground state.", "The magnetic order is undecided, since the lowest states are too close to rank with confidence.", "The gap depends on the order: in r²SCAN and on the same k-points, another state, with opposed spins and no net moment, has a gap that is 0.06 eV wider.", "Without a U, the gap in r²SCAN of a compound with moments on an open d shell can be several times too narrow."]}, "run_times": {"this_property": ["Drawing of randomly displaced supercells: 2 s on 4 vCPUs (AMD EPYC).", "r²SCAN single point, 50 runs (spin-polarised): from 26 s (84 atoms, 6 k-points) to 2.9 min (140 atoms, 9 k-points) on 16 vCPUs (AMD EPYC), summing to 47 min.", "r²SCAN single point, 4 runs (spin-polarised): from 2.6 min (112 atoms, 4 k-points) to 5.9 min (140 atoms, 4 k-points) on 16 vCPUs (AMD EPYC), summing to 19 min.", "PBEsol+U single point, 2 runs (28 atoms, 24 k-points, spin-polarised): 16 to 18 s each on 4 vCPUs (AMD EPYC).", "PBEsol+U single point (28 atoms, 90 k-points, spin-polarised): 18 s on 16 vCPUs (AMD EPYC).", "PBEsol+U search for the lowest filling of the orbitals (28 atoms, 8 k-points, spin-polarised, light settings): 97 s on 4 vCPUs (AMD EPYC).", "PBEsol+U relaxation (28 atoms, 24 k-points, spin-polarised, 6 steps): 16 s on 16 vCPUs (AMD EPYC).", "PBEsol+U single point with band energies, 3 runs (28 atoms, 90 k-points, spin-polarised): from 16 s (bands at 7 k-points) to 36 s (bands at 37 k-points) on 16 vCPUs (AMD EPYC), summing to 81 s.", "PBEsol+U DFPT permittivity and Born charges with their ground state (28 atoms, 24 k-points, further k-points of its own for the field's response, spin-polarised): 49 s on 16 vCPUs (AMD EPYC).", "phono3py and FourPhonon, phonon Boltzmann transport with three-phonon scattering and randomly sampled four-phonon processes, after a fit of force constants to given forces (28 atoms, 210 three-phonon q-points): 5.3 min on 16 vCPUs (AMD EPYC).", "Together these used 20 vCPU-hours."]}}